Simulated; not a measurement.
{"formula": "Mn2Pd7Au2", "space_group": "Imm2", "property": "Mössbauer parameters", "of": {"nucleus": "197Au"}, "method": {"name": "r²SCAN", "program": "dft", "known_error": "Those of linear gold(I) were 11 to 38% too small, and those of square-planar gold(III) up to 1.9 mm/s off, most of all where the measured one is near zero. These runs use the DFT code's usual PAW data, as the ground state did."}, "notes": ["The hyperfine field rests on the calculated magnetic order, leaves out its orbital and dipolar parts, which can be as large, and isn't given as a value. It has hardly been tested at this nucleus, and may be several times off.", "Spin–orbit coupling is left out, which can move the gradients at and beside Au. In our tests it moved some heavy elements' by next to nothing, and Bi's in Bi₂Se₃ by over half.", "The gradients are those of the magnetic state, whose order, uneven filling of the orbitals or slight distortion can give a site a gradient or an asymmetry that the structure's symmetry forbids.", "The remaining notes are on the crystal's structure and ground state.", "r²SCAN can give a metal moments that are too large, or that the real one lacks, and can choose the wrong order."], "structure": {"cell": {"a": 4.179, "b": 12.03, "c": 6.929}, "sites": [["Mn", "4d", 0, 0.1984, 0], ["Pd", "2a", 0, 0, 0.193], ["Pd", "4d", 0, 0.1534, 0.4943], ["Pd", "4d", 0, 0.3419, 0.7125], ["Pd", "4d", 0, 0.3441, 0.2812], ["Au", "2a", 0, 0, 0.8006], ["Au", "2b", 0, 0.5, 0.9905]], "relaxed_in": "r²SCAN", "starting_structure": "a calculated one from the Alexandria database"}, "values": {"sites": {"Au1": {"isomer_shift_mm_per_s": null, "quadrupole_splitting_mm_per_s": 0.17, "Vzz_1e21_V_per_m2": 1.62, "asymmetry": 0.27, "Vzz_axis": "along a", "contact_hyperfine_field_T": null}, "Au2": {"isomer_shift_mm_per_s": null, "quadrupole_splitting_mm_per_s": -0.27, "Vzz_1e21_V_per_m2": -2.48, "asymmetry": 0.45, "Vzz_axis": "along b", "contact_hyperfine_field_T": null}}}, "ground_state": {"method": "r²SCAN", "program": "dft", "energy_above_hull_meV_per_atom": 87, "magnetic_order": "antiferromagnetic"}, "notes_on_the_results": {"notes": ["The parameters are for atoms at rest. Velocities are for the γ ray of 77.3 keV. The splitting has the sign of eQVzz, for the ground level's tabulated quadrupole moment Q of +547 mb (Stone, IAEA, INDC(NDS)-0833, 2021). A site's number counts its element's sites in the structure's order.", "At Au1 the isomer shift comes out as +1.61 mm/s.", "At Au1 the calculation gives a contact hyperfine field of zero.", "At Au2 the isomer shift comes out as +1.50 mm/s.", "At Au2 the calculation gives a contact hyperfine field of zero.", "By Löwdin's projections in the DFT code, Au1's d orbitals hold 9.74 electrons, and dxy + dx²−y² − (dxz + dyz)/2 − dz² is −0.04, with z along the axis of Vzz; Au2's d orbitals hold 9.72 electrons, and dxy + dx²−y² − (dxz + dyz)/2 − dz² is +0.01, with z along the axis of Vzz. These counts move charge from anions to cations, so they compare only between sites with like neighbours, and to about 0.03 electron. A positive imbalance makes Vzz more positive, but uneven p orbitals, which aren't counted, often outweigh it.", "The isomer shift is against a source in Pt, from the density at the nucleus by a straight line that is fitted to the measured shifts of 12 sites. It misses those by nearly a fifth of their range, so the shift isn't given as a value."]}, "run_times": {"this_property": ["r²SCAN single point with electric field gradients (11 atoms, 1,080 k-points, spin-polarised): 5.0 min on 16 vCPUs (Intel Xeon).", "r²SCAN single point with electric field gradients on a coarser k-mesh as a check (11 atoms, 480 k-points, spin-polarised): 8.8 min on 4 vCPUs (Intel Xeon).", "r²SCAN single point (11 atoms, 480 k-points, spin-polarised): 1.9 min on 16 vCPUs (Intel Xeon).", "Together these used 2.4 vCPU-hours."]}}